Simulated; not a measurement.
{"formula": "Tl3CuO2", "space_group": "Pnnm", "property": "relaxed structure and formation energy", "method": {"name": "r²SCAN+rVV10", "program": "our DFT code", "known_error": "On layered crystals in our tests, it missed measured formation enthalpies by 0.08 eV per atom and volumes by 1.9% on average. Its competing phases and elements may have used any of our builds. Put on one zero, their energies agreed within 0.13 meV per atom in nine of ten, but about one magnetic run in fifty ended in another state."}, "notes": ["A learned potential took the relaxation's first steps, and DFT finished it. No distortion of lower symmetry was looked for, except any that an order of spins or orbitals brings, so the crystal may be unstable against one.", "The hull is built from a list of measured and predicted phases of these elements, in the same method. Most of those were relaxed by a learned potential and then loosely by DFT, which in a few left the potential's cell as it was.", "In our tests the cohesive energies of 22 transition metals missed by 0.4 eV per atom on average, and a compound carries its elements' errors in proportion.", "Without spin–orbit coupling, which lowers free atoms of Tl, Pb, Bi and Po, the cohesive energy is too high.", "A label such as Tl1 counts that element's sites, in the structure's order.", "The formation energy is relative to hcp Tl, fcc Cu and O₂ molecules.", "Our list of phases has no other structure of this formula, so none was compared.", "r²SCAN binds monovalent Cu in oxides too weakly against divalent Cu and the metal, by about 0.1 eV for each Cu atom in our test against measurement. So it makes Cu₂O unstable against CuO and Cu, though the real one is stable.", "r²SCAN+rVV10 puts Cu's and Ag's filled d levels too high, so such a compound's gap is typically 0.8 to 1.5 eV too narrow, and can close.", "With spin–orbit coupling a gap in r²SCAN+rVV10 is usually too narrow, so it needn't be nearer the real one than the gap without."], "caution": "Some of these results are doubtful; see the notes after them.", "values": {"formation_energy_eV_per_atom": -0.541, "energy_above_hull_meV_per_atom": 104, "cohesive_energy_eV_per_atom": 3.36, "band_gap_eV": 0.15, "gap_is_direct": true, "least_direct_gap_eV": 0.15, "density_g_per_cm3": 9.16, "volume_Å3_per_atom": 21.41, "magnetic_order": "none", "formation_energy_with_spin_orbit_eV_per_atom": -0.484, "band_gap_with_spin_orbit_eV": 0.0, "states_at_fermi_level_with_spin_orbit_per_eV_per_atom": 0.007, "dimensions_of_bonding": 2, "is_polar": false, "nearest_neighbours_Å": {"Cu–O": 1.79, "Tl–O": 2.36}, "neighbours": {"Tl1": "4 O at 2.81 Å and 8 Tl (2 at 3.51, 2 at 3.52 and 4 at 3.59 Å)", "Tl2": "2 O at 2.36 Å (96° apart), 2 Cu at 3.37 Å and 9 Tl at 3.51 to 3.67 Å", "Cu": "2 O at 1.79 Å (180° apart)", "O": "1 Cu at 1.79 Å and 4 Tl (2 at 2.36 and 2 at 2.81 Å) [OCuTl₄ square pyramid]"}, "shortest_distances_of_other_pairs_Å": {"Cu–Cu": 3.51}, "lowest_mixture_of_other_formulas": [{"formula": "Tl2O", "space_group": "R-3m", "share_of_atoms": 0.667, "formation_energy_eV_per_atom": -0.68, "structure_is_from": "the Materials Project"}, {"formula": "TlCu2O2", "space_group": "Imma", "share_of_atoms": 0.278, "formation_energy_eV_per_atom": -0.69, "structure_is_from": "the Materials Project"}, {"formula": "Cu", "share_of_atoms": 0.056}], "energy_above_that_mixture_meV_per_atom": 104}, "structure": {"cell": {"a": 6.43, "b": 11.382, "c": 3.511}, "sites": [["Tl", "2a", 0, 0, 0], ["Tl", "4g", 0.348, 0.2382, 0], ["Cu", "2c", 0, 0.5, 0], ["O", "4g", 0.2107, 0.6032, 0]], "relaxed_in": "r²SCAN+rVV10", "before_relaxation": {"source": "a calculated one from the Alexandria database", "space_group": "Pnnm", "cell": {"a": 6.768, "b": 11.765, "c": 3.598}, "sites": [["Tl", "2a", 0, 0, 0], ["Tl", "4g", 0.3598, 0.2236, 0], ["Cu", "2c", 0, 0.5, 0], ["O", "4g", 0.2141, 0.5932, 0]]}}, "notes_on_the_results": {"notes": ["The values with spin–orbit coupling rest on a further run, with no atom moved. All the others leave it out. In our tests on six compounds, our DFT code and VASP differed by 0.01 eV per atom on average in the coupling's effect on the formation energy. The states at the Fermi level that it has with the coupling are averaged over about 0.1 eV, and the mesh of k-points doesn't resolve so few.", "With a gap as narrow as this crystal's, r²SCAN+rVV10 can put the wrong valley lowest, as it does in Ge.", "Through its 4 O, Tl1 shares edges with 4 Tl, and corners with 4 Tl (Tl–O–Tl 147°). Through its 2 O, Tl2 shares an edge with 1 Tl, and corners with 4 Tl (Tl–O–Tl 96 to 147°). That count leaves out Cu.", "The strongest bonds, judged by their lengths, form layers, and the shortest contact between those is Tl–O at 3.36 Å.", "No moments survive from a start with parallel spins.", "The band gap is direct, at Γ.", "With spin–orbit coupling it has no gap, as the valence and conduction bands touch."]}, "run_times": {"relaxation_and_ground_state": ["The learned potential PET-MAD, first guess at the structure, which DFT may not use (12 atoms): 12 s on 4 vCPUs (AMD EPYC).", "Our DFT code, r²SCAN+rVV10 single point, 5 runs (12 atoms): from 10 s (60 k-points, light settings) to 35 s (192 k-points) on 4 vCPUs (Intel Xeon), summing to 93 s.", "Our DFT code, r²SCAN+rVV10 relaxation, 2 runs (12 atoms): 11 s (162 k-points, 2 steps) and 12 s (72 k-points, 9 steps) on 16 vCPUs (Intel Xeon).", "Our DFT code, r²SCAN+rVV10 single point with band energies (12 atoms, 135 k-points, bands at 108 k-points): 10 s on 16 vCPUs (Intel Xeon).", "Our DFT code, r²SCAN+rVV10 single point with band energies (12 atoms, 135 k-points, bands at 18 k-points): 11 s on 4 vCPUs (Intel Xeon).", "Our DFT code, r²SCAN+rVV10+SOC single point with band energies (12 atoms, 60 k-points, bands at 10 k-points): 15 s on 16 vCPUs (Intel Xeon).", "Our DFT code, r²SCAN+rVV10+SOC single point with density of states (12 atoms, 72 k-points, 576-point k-mesh for the density of states): 3.4 min on 16 vCPUs (Intel Xeon).", "Together these used 75 vCPU-minutes."]}}